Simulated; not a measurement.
{"formula": "Ru0.5Ag0.5", "space_group": "P6_3/mmc", "property": "random alloy", "of": {"alloy": "Ru1-xAgx", "x": 0.5}, "method": {"name": "r²SCAN on a special quasirandom cell of 60 atoms, at 0 K and without the entropy of mixing", "program": "The DFT code, and icet 4.0 for the arrangement", "known_error": "In our tests on six alloys of two metals, the mixing energy missed the measured or fitted one by 17 meV per atom on average, and by 48 in Cu–Au."}, "notes": ["Neither end member was found to have moments, and the cell was calculated without spin.", "The distances are means over each shared site's 12 nearest atoms.", "The formation energy is relative to fcc Ag and hcp Ru.", "Our list of phases has no other structure of this formula, so none was compared."], "structure": {"cell": {"a": 2.794, "c": 4.551}, "sites": [[{"Ru": 0.5, "Ag": 0.5}, "2c", "1/3", "2/3", 0.25]], "relaxed_in": "r²SCAN", "starting_structure": "one between the relaxed Ru and Ag, both begun in the structure of Ru, which is a measured one from the Crystallography Open Database"}, "values": {"mixing_energy_meV_per_atom": 482.5, "interaction_parameter_eV_per_shared_site": 1.93, "formation_energy_eV_per_atom": 0.485, "density_g_per_cm3": 11.28, "volume_Å3_per_atom": 15.38, "volume_above_vegards_law_percent": 0.4, "mean_nearest_neighbour_distances_Å": {"Ru–Ru": 2.69, "Ru–Ag": 2.85, "Ag–Ag": 2.79}}, "ground_state": {"method": "r²SCAN", "program": "dft", "energy_above_hull_meV_per_atom": 485}, "notes_on_the_results": {"notes": ["The mixing energy takes the end members on their usual meshes, and would be 483.2 meV per atom with them on the cell's own k-points. In our tests on small cells of metals, the k-points left errors of up to 4 meV per atom in the mixing energy.", "The structure is the supercell's average, in Ru's symmetry, and the atoms lie up to 0.42 Å from its sites. A learned potential took the relaxation's first steps, and DFT finished it."]}, "run_times": {"this_property": ["r²SCAN single point, 9 runs (2 atoms): from 2 s (320 k-points, spin-polarised) to 41 s (3,000 k-points) on 4 vCPUs, summing to 1.7 min.", "r²SCAN single point (60 atoms, 100 k-points): 20 min on 16 vCPUs (AMD EPYC).", "r²SCAN relaxation, 6 runs (2 atoms): from 4 s (1,176 k-points, 3 steps) to 45 s (7,406 k-points, 8 steps) on 4 vCPUs, summing to 2.0 min.", "r²SCAN relaxation (60 atoms, 48 k-points, 4 steps): 17 min on 16 vCPUs (AMD EPYC).", "r²SCAN single point with band energies, 2 runs (2 atoms): 5 s (1,568 k-points, bands at 468 k-points) and 9 s (2,025 k-points, bands at 549 k-points) on 4 vCPUs (AMD EPYC).", "The learned potential PET-MAD, first guess at the structure, which DFT may not use (2 atoms): 17 s on 4 vCPUs (Intel Xeon).", "The learned potential PET-MAD, relaxations of the shaken end members, with the choice of their supercell (60 atoms): 21 s on 4 vCPUs (Intel Xeon).", "icet and the learned potential PET-MAD, search for a special quasirandom structure, and its relaxation to start DFT from (60 atoms): 46 s on 4 vCPUs (Intel Xeon).", "r²SCAN relaxation, unconverged (60 atoms, 48 k-points, 6 steps): 67 min on 16 vCPUs (AMD EPYC).", "Together these used 28 vCPU-hours.", "Its runs, timed or not, include those on its pure end members."]}}